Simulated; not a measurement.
{"formula": "Hf13S24", "space_group": "P-1", "property": "surface energy and work function", "of": {"face": "(0 0 1)", "termination": "S (out of 4 S), with half a plane of Hf at 0.80 Å, 3 S (out of 4 S) at 1.53 Å, 2 Hf at 2.29 Å, 4 S at 3.10 Å, 2 Hf at 3.84 Å, 4 S at 4.65 Å and 3 Hf at 5.43 Å beneath it as cut"}, "method": {"name": "r²SCAN on a slab", "program": "dft", "known_error": "In our r²SCAN tests, work functions were 0.2 eV too low on average and up to 0.7 (37 faces of 16 crystals), and five elements' mean surface energies within 21% of measurement; compounds' are untested."}, "notes": ["The surface stress is rough: in our test on one face of a metal, it went from 0.8 to 1.9 N/m with the mesh and the thickness.", "The cut isn't flat, but goes round some atoms.", "The cut breaks 9.0 Hf–S (2.54 to 2.63 Å) bonds per nm², for the two new faces together.", "The slab is bare and stoichiometric. A learned potential (PET-OMat) chose its cut and starting positions, from which r²SCAN relaxed it. A reconstruction may have been missed, and no other thickness was tried.", "The values leave out spin–orbit coupling."], "values": {"surface_energy_J_per_m2": 0.65, "work_function_eV": 4.71, "tensile_surface_stress_averaged_over_directions_N_per_m": 0.2, "outer_atoms_move_out_from_slab_middle_A": {"S": -0.06}}, "structure": {"cell": {"a": 9.435, "b": 9.437, "c": 10.882, "alpha": 67.35, "beta": 67.32, "gamma": 83.54}, "sites": [["Hf", "1a", 0, 0, 0], ["Hf", "1c", 0, 0.5, 0], ["Hf", "1d", 0.5, 0, 0], ["Hf", "2i", 0.0046, 0.5028, 0.6609], ["Hf", "2i", 0.248, 0.2572, 0.1674], ["Hf", "2i", 0.2491, 0.2549, 0.4966], ["Hf", "2i", 0.2582, 0.2581, 0.8282], ["Hf", "2i", 0.4919, 0.0015, 0.3343], ["S", "2i", 0.038, 0.7046, 0.4177], ["S", "2i", 0.0402, 0.708, 0.0842], ["S", "2i", 0.0373, 0.7016, 0.7541], ["S", "2i", 0.2084, 0.043, 0.0826], ["S", "2i", 0.2102, 0.0428, 0.7503], ["S", "2i", 0.2102, 0.0488, 0.4133], ["S", "2i", 0.2859, 0.4567, 0.2529], ["S", "2i", 0.2877, 0.4568, 0.9196], ["S", "2i", 0.2896, 0.4566, 0.5833], ["S", "2i", 0.4599, 0.7966, 0.2477], ["S", "2i", 0.4672, 0.7985, 0.5772], ["S", "2i", 0.4663, 0.7978, 0.9133]], "relaxed_in": "r²SCAN", "starting_structure": "a guess, made by putting other elements into another crystal's structure, and relaxing or resizing it with learned potentials", "slab": {"atoms": 74, "thickness_A": 18.6, "surface_cell": {"a": 9.44, "b": 9.44, "gamma": 83.5}}}, "ground_state": {"method": "r²SCAN", "program": "dft", "energy_above_hull_meV_per_atom": 13, "magnetic_order": "none"}, "notes_on_the_results": {"notes": ["The remaining notes are on the crystal's structure and ground state.", "The ground state's Fermi level lies about 0.6 eV above a gap of about 1.2 eV, with 4 electrons between them for every 37 atoms."]}, "run_times": {"this_property": ["The learned potential PET-OMat, first guess at the structure, which DFT may not use (37 atoms): 6 s on 4 vCPUs (AMD EPYC).", "The learned potential PET-OMat, screening and relaxations of candidate slabs, 4 runs: from 39 s (at most 112 atoms, 1 face) to 2.9 min (at most 112 atoms, 13 faces) on 16 vCPUs, summing to 6.4 min.", "r²SCAN relaxation in a fixed cell, 3 runs (74 atoms, cell with vacuum): from 3.3 min (16 k-points, 9 steps) to 6.5 min (16 k-points, 6 steps) on 16 vCPUs, summing to 15 min.", "r²SCAN single point, 6 runs: from 1.7 min (37 atoms, 275 k-points) to 5.3 min (74 atoms, 25 k-points, cell with vacuum) on 16 vCPUs, summing to 20 min.", "Together these used 11 vCPU-hours.", "These runs were for 3 cuts of its faces together."]}}